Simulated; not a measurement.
{"subject": "A step of wet etching: the Ga–O bond of Ga(OH)₂(H₂O)–OGa(OH)₂(H₂O), attacked in water by H₂SO₄, with 3 further water molecules", "context": "The cluster is a free molecule that stands for one site of Ga₂O₃, with no lattice to hold it. A metal starts with at most four neighbours here, fewer than it has in many solids, and so may react far more easily than its film. Its levels include its uptake of water, which is taken to be fast, so they aren't like for like with a nonmetal's. It can take up only the case's own few waters, which it shares with any second metal, so it may still have too few. The etchant is met in hot sulfuric acid. Clusters and etchants are crossed systematically, so this needn't be a workable etch, and one step's rate isn't a film's etch rate.", "cluster_smiles": "[OH][Ga]([OH])(<-[OH2])[O:2][Ga:1]([OH])([OH])<-[OH2]", "etchant_smiles": "[OH:3]S(O)(=O)=O", "numbered_atoms": "1 is the centre, 2 leaves it, and 3 or an atom like it attacks. Protons on N, O, S and halogens are free to move, so the names are of the starting forms.", "total_charge": 0, "method": {"search": "A learned potential (OrbMol-v2), with a correction for the solvent that we fitted to DFT, searched at random for the complexes, intermediates and saddles, with protons passing directly or by way of the other molecules. It kept only paths on which the named etchant breaks the named bond, though a water may bind the centre too, and which leave the cluster's other bonds whole. So an attack by another of the molecules, on another bond or on a capping group may be faster. It also left out structures with a further bridge to a metal, which can be much lower. Most of that search ran on a quicker network that we taught to copy the potential, which then refined the lowest. A second search tried more of the waters on each metal, and other ways of sharing them and their protons, at the minima and saddles of the likelier paths, and a third did so again at those that then seemed to decide the barrier. DFT converged those that seemed clearly lower, and ωB97M-V chose among them. B3LYP-D4 binds each of a metal's ligands about 10 kJ/mol more weakly than ωB97M-V. That, and its liking for H₃O⁺, were then allowed for in choosing those forms, the paths and the side wells. All structures are closed shells, so no path by way of radicals, or of the solid's own electrons and holes, was searched.", "structures_and_vibrations": "B3LYP-D4 in PySCF, in a C-PCM continuum of water with SMD's radii (but at least 2 Å for metals), then converged the lowest candidates, followed each saddle downhill to both its ends by relaxations in short steps, and gave the vibrations, by differences of its forces. Its basis is def2-SVP on H to F, and def2-TZVP on heavier atoms without the main groups' f functions, with diffuse functions on N, chalcogens and halogens. Every structure, vibration and energy here is from DFT or beyond. ", "energies": "Final energies are single points by PySCF, in the def2-TZVPD basis with density fitting, in SMD's continuum of water at 25 °C, with SMD18's radii for Br and I and at least 2 Å for each metal. Elements past Kr have def2's scalar-relativistic core potentials, and there is no other relativity, no spin–orbit coupling and no counterpoise correction. The second continuum is C-PCM, with 1.2 times the van der Waals radii (1.32 Å for H, and at least 2.4 Å for metals) and no surface tensions. The values in a vacuum are on the same structures. There most ions with two or more negative charges don't bind their last electrons, which only the basis holds in. CCSD(T) is a composite estimate of its basis limit in a vacuum, with ωB97M-V's solvation energy added: Hartree–Fock in quadruple zeta, MP2's correlation extrapolated from triple and quadruple zeta (both by PySCF), and Psi4's DLPNO-CCSD(T) less its local MP2 in triple zeta, with its normal cut-offs, but for a tight one on pairs and looser ones on triples. The bases are jun-cc-pV(n+d)Z for H, B to F and Al to Cl, cc-pwCVnZ for the d block, and aug-cc-pwCVnZ less its highest diffuse shell for the heavier p block, with core potentials from Cu on. The d block's outer cores and the heavier p block's d shells are correlated, and other cores are frozen. On 14 small reactions of ours, the local approximation was 0.014 eV (0.6% of their mean size) from canonical CCSD(T) on average, and at most 0.04 eV (3%), and bound every complex a little too weakly.", "charges_and_bond_orders": "Charges, Wiberg's bond orders (both in intrinsic atomic orbitals) and frontier levels are ωB97M-V's in SMD. Atoms are numbered by their lines in that point's own structure, and angles are in degrees.", "free_energies": "A free energy adds to each method's energy the zero-point and thermal terms of a rigid rotor and harmonic oscillator, with Grimme's free-rotor entropy for soft modes, at 1 mol/L. Each state is the lowest arrangement that was found for it, with no symmetry number or entropy of conformers, so values are for one bond. Changes of conformer and of hydrogen bonds, the moves of protons away from an intermediate's centre or within the reactants' and products' complexes, and a metal's uptake of water are all taken to be fast.", "barriers_and_rates": "The barrier is the largest rise in free energy along the path, from the separate reactants, their complex, or any intermediate that is reached before that rise's top. B3LYP-D4, with estimated thermal terms, judges which minima off the path are so reached. But where such a minimum seemed deep enough to raise the barrier, and its way in lay within about 30 kJ/mol of that top, ωB97M-V at 25 °C settles it for all methods. Every method's barrier is along the path that is lowest by ωB97M-V, which needn't be its own lowest. Rates are Eyring's, with no tunnelling or recrossing. The continuum is that of pure water at 25 °C at every temperature, which is a rough stand-in for a hot or concentrated bath, and its own entropy is counted in the energy. Bringing molecules together costs a gas's entropy here, so a barrier from the separate reactants probably grows too fast with temperature, by roughly 15 kJ/mol in 100 K, and these rates give no reliable activation energy."}, "known_errors": "These calculations missed their check against measurements, in every method. On 31 measured rates of molecules in water, ωB97M-V's barriers are 13 kJ/mol (17%) off on average, which is over a hundredfold in rate. It orders 49 of 53 clearly different pairs of molecules' rates rightly, but its differences are about as far off as the measured ones are large. Against 19 etch rates of Si, Ge and their compounds, each taken as one site's barrier, it's 27 kJ/mol (30%) off, and orders only 16 of 21 clear pairs rightly, so it doesn't predict selectivities. Its 22 activation energies are 30 kJ/mol (51%) too low on average. No molecule tested an oxidation, fluoride's attack on Si, or any bond of Si or Ge but Si–O, and nothing tested HfO₂, ZrO₂, a low-k film or any III–V compound but AlN. For metals, ωB97M-V's barriers are 15 kJ/mol (29%) too low on average for eight exchanges on dissolved Al and Ga. Against nine etch rates of metals' oxides they are 44 (54%) too low, and order only 8 of 14 clear pairs rightly. In our own tests, three new searches in place of the one, with an earlier and less thorough way of following them up, moved 102 barriers by 4 kJ/mol (6%) on average, 13 of them by over 10, and by at most 26. Converging and vibrating the structures again in a triple-zeta basis on every atom moved 21 smaller cases' barriers by 1.2 kJ/mol (1.4%) on average, and by at most 4. The forces leave out the grid's response. Adding it, on a finer grid, moved 34 structures' free energies by 0.3 kJ/mol on average (0.4% of a typical barrier), and by at most 3.", "separate_reactants": {"about": "The zero of every level is the cluster alone at 1 mol/L, and the etchant together with its waters at 1 mol/L, each in the continuum. That leaves out the coming together of HSO₄⁻ and H₃O⁺ from a dilute bath, whose free energy is +21 kJ/mol by ωB97M-V at 1 mol/L, from three waters round each. The cluster's form has OH(Ga) and OH(Ga)(Ga) in place of the named form's O(Ga)(Ga) and OH₂(Ga), since none was found that is clearly lower by ωB97M-V. Its metal has taken up no more water there, so the other levels include any that it then binds.", "cluster": {"centre": "Ga6", "centre's_charge": 1.41, "centre's_neighbours": [{"atoms": "Ga6–O5", "group": "OH(Ga), which leaves", "length_ang": 1.939, "bond_order": 0.45, "charge": -0.82, "hydrogen_bonds_accepted": 0}, {"atoms": "Ga6–O7", "group": "OH", "length_ang": 1.832, "bond_order": 0.71, "charge": -0.93, "hydrogen_bonds_accepted": 0, "angle_from_the_leaving_atom": 109}, {"atoms": "Ga6–O8", "group": "OH", "length_ang": 1.834, "bond_order": 0.71, "charge": -0.94, "hydrogen_bonds_accepted": 0, "angle_from_the_leaving_atom": 111}, {"atoms": "Ga6–O9", "group": "OH", "length_ang": 1.877, "bond_order": 0.58, "charge": -0.85, "hydrogen_bonds_accepted": 1, "angle_from_the_leaving_atom": 97}], "highest_filled_eV": -10.924, "lowest_empty_eV": 0.273}, "etchant_with_its_waters": {"molecules": "HSO₄⁻ + H₃O⁺ + 2 H₂O", "highest_filled_eV": -10.471, "imaginary_modes_counted_as_real_per_cm": ["7i"]}}, "mechanism": "binding first: the metal takes a new group, beside its waters or in place of one, and the bond breaks afterwards", "lowest_path_found": [{"point": "the reactants' complex", "molecules": "Ga₂H₁₄O₉²⁺ + SO₄²⁻ + H₂O", "free_energy_at_25_C_kJ_per_mol": {"ωB97M-V": -62.5, "PBE0-D3(BJ)": -51.6, "r²SCAN-D4": -67.1, "LC-ωPBE-D3(BJ)": -54.9, "ωB97M-V in C-PCM": -65.4}, "energy_without_thermal_terms_by_ωB97M-V_kJ_per_mol": -155.5, "centre": "Ga6", "centre's_charge": 1.35, "centre's_neighbours": [{"atoms": "Ga6–O5", "group": "OH(Ga), which leaves", "length_ang": 1.936, "bond_order": 0.48, "charge": -0.83, "hydrogen_bonds_accepted": 0}, {"atoms": "Ga6–O4", "group": "OH₂", "length_ang": 2.016, "bond_order": 0.4, "charge": -0.7, "hydrogen_bonds_accepted": 0, "angle_from_the_leaving_atom": 91}, {"atoms": "Ga6–O7", "group": "OH₂", "length_ang": 2.011, "bond_order": 0.41, "charge": -0.7, "hydrogen_bonds_accepted": 0, "angle_from_the_leaving_atom": 90}, {"atoms": "Ga6–O8", "group": "OH₂", "length_ang": 1.99, "bond_order": 0.43, "charge": -0.71, "hydrogen_bonds_accepted": 0, "angle_from_the_leaving_atom": 96}, {"atoms": "Ga6–O9", "group": "OH₂", "length_ang": 2.046, "bond_order": 0.37, "charge": -0.66, "hydrogen_bonds_accepted": 0, "angle_from_the_leaving_atom": 177}, {"atoms": "Ga6–O17", "group": "OH₂", "length_ang": 2.016, "bond_order": 0.4, "charge": -0.7, "hydrogen_bonds_accepted": 0, "angle_from_the_leaving_atom": 93}]}, {"point": "saddle 1", "what": "Between the two ends of its descents, Ga6–O14 forms.", "unstable_mode_per_cm": "35i", "that_mode_mostly_changes": ["Ga6–O14"], "free_energy_at_25_C_kJ_per_mol": {"ωB97M-V": -48.6, "PBE0-D3(BJ)": -31.3, "r²SCAN-D4": -46.9, "LC-ωPBE-D3(BJ)": -36.3, "ωB97M-V in C-PCM": -50.5}, "energy_without_thermal_terms_by_ωB97M-V_kJ_per_mol": -141.1, "centre": "Ga6", "centre's_charge": 1.38, "centre's_neighbours": [{"atoms": "Ga6–O5", "group": "OH(Ga), which leaves", "length_ang": 1.897, "bond_order": 0.5, "charge": -0.81, "hydrogen_bonds_accepted": 0}, {"atoms": "Ga6–O7", "group": "OH", "length_ang": 1.858, "bond_order": 0.62, "charge": -0.87, "hydrogen_bonds_accepted": 1, "angle_from_the_leaving_atom": 101}, {"atoms": "Ga6–O9", "group": "OH", "length_ang": 1.818, "bond_order": 0.75, "charge": -0.92, "hydrogen_bonds_accepted": 0, "angle_from_the_leaving_atom": 117}, {"atoms": "Ga6–O14", "group": "O(S)", "length_ang": 2.805, "bond_order": 0.12, "charge": -1.03, "hydrogen_bonds_accepted": 0, "angle_from_the_leaving_atom": 72}, {"atoms": "Ga6–O16", "group": "OH₂", "length_ang": 1.935, "bond_order": 0.45, "charge": -0.71, "hydrogen_bonds_accepted": 0, "angle_from_the_leaving_atom": 109}]}, {"point": "intermediate 1", "what": "an intermediate with the bond whole, and a new group other than water on the metal", "molecules": "Ga₂H₁₄SO₁₃ + H₂O", "free_energy_at_25_C_kJ_per_mol": {"ωB97M-V": -80.5, "PBE0-D3(BJ)": -58.9, "r²SCAN-D4": -80.9, "LC-ωPBE-D3(BJ)": -64.4, "ωB97M-V in C-PCM": -103.1}, "energy_without_thermal_terms_by_ωB97M-V_kJ_per_mol": -178.1, "centre": "Ga6", "centre's_charge": 1.29, "centre's_neighbours": [{"atoms": "Ga6–O5", "group": "OH(Ga), which leaves", "length_ang": 1.987, "bond_order": 0.43, "charge": -0.82, "hydrogen_bonds_accepted": 0}, {"atoms": "Ga6–O4", "group": "OH₂", "length_ang": 2.089, "bond_order": 0.33, "charge": -0.67, "hydrogen_bonds_accepted": 0, "angle_from_the_leaving_atom": 176}, {"atoms": "Ga6–O7", "group": "OH", "length_ang": 1.895, "bond_order": 0.57, "charge": -0.88, "hydrogen_bonds_accepted": 1, "angle_from_the_leaving_atom": 93}, {"atoms": "Ga6–O8", "group": "OH₂", "length_ang": 2.054, "bond_order": 0.37, "charge": -0.71, "hydrogen_bonds_accepted": 0, "angle_from_the_leaving_atom": 92}, {"atoms": "Ga6–O9", "group": "OH₂", "length_ang": 2.038, "bond_order": 0.38, "charge": -0.69, "hydrogen_bonds_accepted": 0, "angle_from_the_leaving_atom": 92}, {"atoms": "Ga6–O14", "group": "O(S)", "length_ang": 1.994, "bond_order": 0.46, "charge": -0.94, "hydrogen_bonds_accepted": 0, "angle_from_the_leaving_atom": 93}]}, {"point": "saddle 2", "what": "Between the two ends of its descents, Ga6–O5 breaks and H33 moves from O7 to O17.", "unstable_mode_per_cm": "54i", "that_mode_mostly_changes": ["O5–Ga6"], "free_energy_at_25_C_kJ_per_mol": {"ωB97M-V": -24.5, "PBE0-D3(BJ)": -10.2, "r²SCAN-D4": -29.2, "LC-ωPBE-D3(BJ)": -12.2, "ωB97M-V in C-PCM": -40.7}, "energy_without_thermal_terms_by_ωB97M-V_kJ_per_mol": -117.5, "centre": "Ga6", "centre's_charge": 1.33, "centre's_neighbours": [{"atoms": "Ga6–O5", "group": "OH(Ga), which leaves", "length_ang": 3.146, "bond_order": 0.06, "charge": -0.91, "hydrogen_bonds_accepted": 0}, {"atoms": "Ga6–O7", "group": "OH", "length_ang": 1.919, "bond_order": 0.53, "charge": -0.85, "hydrogen_bonds_accepted": 1, "angle_from_the_leaving_atom": 101}, {"atoms": "Ga6–O8", "group": "OH₂", "length_ang": 2.084, "bond_order": 0.35, "charge": -0.69, "hydrogen_bonds_accepted": 0, "angle_from_the_leaving_atom": 74}, {"atoms": "Ga6–O9", "group": "OH₂", "length_ang": 1.97, "bond_order": 0.43, "charge": -0.69, "hydrogen_bonds_accepted": 0, "angle_from_the_leaving_atom": 160}, {"atoms": "Ga6–O13", "group": "O(S)", "length_ang": 1.932, "bond_order": 0.5, "charge": -0.93, "hydrogen_bonds_accepted": 0, "angle_from_the_leaving_atom": 72}, {"atoms": "Ga6–O16", "group": "OH", "length_ang": 1.867, "bond_order": 0.63, "charge": -0.87, "hydrogen_bonds_accepted": 1, "angle_from_the_leaving_atom": 72}], "other_changing_bonds": [{"atoms": "O7–H33", "length_ang": 1.408, "bond_order": 0.26}, {"atoms": "O17–H33", "length_ang": 1.074, "bond_order": 0.57}]}, {"point": "the products' complex", "molecules": "GaH₁₀SO₉⁺ + GaH₄O₄⁻ + H₂O", "free_energy_at_25_C_kJ_per_mol": {"ωB97M-V": -66.7, "PBE0-D3(BJ)": -56.5, "r²SCAN-D4": -72.9, "LC-ωPBE-D3(BJ)": -57.2, "ωB97M-V in C-PCM": -77.4}, "energy_without_thermal_terms_by_ωB97M-V_kJ_per_mol": -160.4, "centre": "Ga6", "centre's_charge": 1.32, "centre's_neighbours": [{"atoms": "Ga6–O5", "group": "OH(Ga), which leaves", "length_ang": 3.842, "bond_order": 0, "charge": -0.85, "hydrogen_bonds_accepted": 2}, {"atoms": "Ga6–O4", "group": "OH₂", "length_ang": 2.044, "bond_order": 0.37, "charge": -0.69, "hydrogen_bonds_accepted": 0}, {"atoms": "Ga6–O7", "group": "OH₂", "length_ang": 1.968, "bond_order": 0.44, "charge": -0.71, "hydrogen_bonds_accepted": 0}, {"atoms": "Ga6–O8", "group": "OH₂", "length_ang": 2.004, "bond_order": 0.42, "charge": -0.71, "hydrogen_bonds_accepted": 0}, {"atoms": "Ga6–O9", "group": "OH₂", "length_ang": 1.969, "bond_order": 0.43, "charge": -0.71, "hydrogen_bonds_accepted": 0}, {"atoms": "Ga6–O13", "group": "O(S)", "length_ang": 1.97, "bond_order": 0.48, "charge": -0.95, "hydrogen_bonds_accepted": 0}, {"atoms": "Ga6–O15", "group": "OH₂", "length_ang": 2.057, "bond_order": 0.35, "charge": -0.67, "hydrogen_bonds_accepted": 0}]}], "barrier": {"at_25_C_kJ_per_mol": {"ωB97M-V": 56.0, "PBE0-D3(BJ)": 48.7, "r²SCAN-D4": 51.7, "LC-ωPBE-D3(BJ)": 52.2, "ωB97M-V in C-PCM": 62.3}, "range_over_the_methods_kJ_per_mol": 13.6, "that_range_as_percent_of_ωB97M-V's_barrier": 24, "by_ωB97M-V_it_runs": "from intermediate 1 to saddle 2", "its_parts_by_ωB97M-V_kJ_per_mol": {"energy_in_a_vacuum": 72.2, "the_continuum": -11.7, "zero_point_energy": -6.6, "thermal_enthalpy": -2.6, "minus_T_times_entropy": 4.6}, "the_same_rise_by_the_structures'_B3LYP-D4_kJ_per_mol": 49.7}, "rates": [{"celsius": 25, "barrier_by_ωB97M-V_kJ_per_mol": 56.0, "log10_of_the_rate_per_second_with_1_mol_per_L_of_etchant_with_its_parts_together": {"ωB97M-V": 3.0, "PBE0-D3(BJ)": 4.3, "r²SCAN-D4": 3.7, "LC-ωPBE-D3(BJ)": 3.6, "ωB97M-V in C-PCM": 1.9}}, {"celsius": 80, "barrier_by_ωB97M-V_kJ_per_mol": 56.8, "log10_of_the_rate_per_second_with_1_mol_per_L_of_etchant_with_its_parts_together": {"ωB97M-V": 4.5, "PBE0-D3(BJ)": 5.5, "r²SCAN-D4": 5.1, "LC-ωPBE-D3(BJ)": 5.0, "ωB97M-V in C-PCM": 3.5}}, {"celsius": 160, "barrier_by_ωB97M-V_kJ_per_mol": 58.2, "log10_of_the_rate_per_second_with_1_mol_per_L_of_etchant_with_its_parts_together": {"ωB97M-V": 5.9, "PBE0-D3(BJ)": 6.8, "r²SCAN-D4": 6.5, "LC-ωPBE-D3(BJ)": 6.4, "ωB97M-V in C-PCM": 5.2}}], "another_path": {"mechanism": "binding first: the metal takes a new group, beside its waters or in place of one, and the bond breaks afterwards", "points": ["the reactants' complex", "saddle 1", "intermediate 1", {"point": "saddle 3", "what": "Between the two ends of its descents, H28 moves from O15 to O5 and H32 moves from O4 to O15.", "unstable_mode_per_cm": "636i", "that_mode_mostly_changes": ["O15–H28", "O5–H28"], "free_energy_at_25_C_kJ_per_mol": {"ωB97M-V": -18.3, "PBE0-D3(BJ)": -11.5, "r²SCAN-D4": -29.8, "LC-ωPBE-D3(BJ)": -9.5, "ωB97M-V in C-PCM": -27.6}, "energy_without_thermal_terms_by_ωB97M-V_kJ_per_mol": -103.8, "centre": "Ga6", "centre's_charge": 1.3, "centre's_neighbours": [{"atoms": "Ga6–O5", "group": "OH₂(Ga), which leaves", "length_ang": 2.135, "bond_order": 0.31, "charge": -0.71, "hydrogen_bonds_accepted": 0}, {"atoms": "Ga6–O1", "group": "OH₂", "length_ang": 2.087, "bond_order": 0.35, "charge": -0.68, "hydrogen_bonds_accepted": 0, "angle_from_the_leaving_atom": 88}, {"atoms": "Ga6–O7", "group": "OH₂", "length_ang": 2.052, "bond_order": 0.37, "charge": -0.69, "hydrogen_bonds_accepted": 0, "angle_from_the_leaving_atom": 169}, {"atoms": "Ga6–O8", "group": "OH₂", "length_ang": 2.0, "bond_order": 0.4, "charge": -0.7, "hydrogen_bonds_accepted": 0, "angle_from_the_leaving_atom": 93}, {"atoms": "Ga6–O9", "group": "OH", "length_ang": 1.878, "bond_order": 0.61, "charge": -0.89, "hydrogen_bonds_accepted": 1, "angle_from_the_leaving_atom": 93}, {"atoms": "Ga6–O14", "group": "O(S)", "length_ang": 1.965, "bond_order": 0.48, "charge": -0.94, "hydrogen_bonds_accepted": 0, "angle_from_the_leaving_atom": 84}], "other_changing_bonds": [{"atoms": "O5–H28", "length_ang": 1.177, "bond_order": 0.45}, {"atoms": "O15–H28", "length_ang": 1.26, "bond_order": 0.37}]}, {"point": "intermediate 2", "what": "an intermediate with the bond whole, and a new group other than water on the metal", "molecules": "Ga₂H₁₄SO₁₃ + H₂O", "free_energy_at_25_C_kJ_per_mol": {"ωB97M-V": -37.4, "PBE0-D3(BJ)": -21.3, "r²SCAN-D4": -42.2, "LC-ωPBE-D3(BJ)": -23.7, "ωB97M-V in C-PCM": -45.8}, "energy_without_thermal_terms_by_ωB97M-V_kJ_per_mol": -127.5, "centre": "Ga6", "centre's_charge": 1.3, "centre's_neighbours": [{"atoms": "Ga6–O5", "group": "OH₂(Ga), which leaves", "length_ang": 2.17, "bond_order": 0.29, "charge": -0.65, "hydrogen_bonds_accepted": 0}, {"atoms": "Ga6–O1", "group": "OH₂", "length_ang": 2.061, "bond_order": 0.35, "charge": -0.67, "hydrogen_bonds_accepted": 0, "angle_from_the_leaving_atom": 172}, {"atoms": "Ga6–O7", "group": "OH", "length_ang": 1.884, "bond_order": 0.61, "charge": -0.89, "hydrogen_bonds_accepted": 1, "angle_from_the_leaving_atom": 94}, {"atoms": "Ga6–O8", "group": "OH₂", "length_ang": 1.999, "bond_order": 0.42, "charge": -0.72, "hydrogen_bonds_accepted": 0, "angle_from_the_leaving_atom": 87}, {"atoms": "Ga6–O9", "group": "OH₂", "length_ang": 2.016, "bond_order": 0.39, "charge": -0.71, "hydrogen_bonds_accepted": 0, "angle_from_the_leaving_atom": 88}, {"atoms": "Ga6–O14", "group": "O(S)", "length_ang": 1.987, "bond_order": 0.47, "charge": -0.95, "hydrogen_bonds_accepted": 0, "angle_from_the_leaving_atom": 88}]}, {"point": "saddle 4", "what": "Between the two ends of its descents, Ga6–O5 breaks.", "unstable_mode_per_cm": "35i", "that_mode_mostly_changes": ["O5–Ga6"], "free_energy_at_25_C_kJ_per_mol": {"ωB97M-V": -21.8, "PBE0-D3(BJ)": -9.5, "r²SCAN-D4": -25.6, "LC-ωPBE-D3(BJ)": -11.1, "ωB97M-V in C-PCM": -35.8}, "energy_without_thermal_terms_by_ωB97M-V_kJ_per_mol": -108.2, "centre": "Ga6", "centre's_charge": 1.34, "centre's_neighbours": [{"atoms": "Ga6–O5", "group": "OH₂(Ga), which leaves", "length_ang": 2.891, "bond_order": 0.08, "charge": -0.66, "hydrogen_bonds_accepted": 0}, {"atoms": "Ga6–O1", "group": "OH₂", "length_ang": 2.046, "bond_order": 0.37, "charge": -0.7, "hydrogen_bonds_accepted": 0, "angle_from_the_leaving_atom": 79}, {"atoms": "Ga6–O7", "group": "OH", "length_ang": 1.842, "bond_order": 0.69, "charge": -0.94, "hydrogen_bonds_accepted": 0, "angle_from_the_leaving_atom": 173}, {"atoms": "Ga6–O8", "group": "OH₂", "length_ang": 1.964, "bond_order": 0.44, "charge": -0.71, "hydrogen_bonds_accepted": 0, "angle_from_the_leaving_atom": 72}, {"atoms": "Ga6–O9", "group": "OH₂", "length_ang": 1.983, "bond_order": 0.43, "charge": -0.72, "hydrogen_bonds_accepted": 0, "angle_from_the_leaving_atom": 85}, {"atoms": "Ga6–O14", "group": "O(S)", "length_ang": 1.946, "bond_order": 0.49, "charge": -0.94, "hydrogen_bonds_accepted": 0, "angle_from_the_leaving_atom": 75}]}, "the products' complex"], "barrier_at_25_C_kJ_per_mol": {"ωB97M-V": 62.2, "PBE0-D3(BJ)": 49.5, "r²SCAN-D4": 55.3, "LC-ωPBE-D3(BJ)": 55.0, "ωB97M-V in C-PCM": 75.5}}, "net_reaction": {"about": "That bond's reaction with the neutral reagent, between separate molecules in the continuum with no explicit water, each at 1 mol/L but for water, which is pure. The form of [OH][Ga]([OH])(<-[OH2])[O][Ga]([OH])([OH])<-[OH2] that is used has OH(Ga) and OH(Ga)(Ga) in place of the named form's O(Ga)(Ga) and OH₂(Ga), since none was found that is clearly lower by ωB97M-V. The form of O=S(=O)(O)[O][Ga]([OH])([OH])<-[OH2] that is used has O(S) and OH₂(Ga) in place of the named form's OH(Ga) and OH(S), since none was found that is clearly lower by ωB97M-V. Against eight measured equilibria, ωB97M-V's net reactions are 28 kJ/mol (109%) too favourable for the four in which HF replaces a borate's OH, and 6 (47%) off on average for the rest.", "smiles": "O=S(=O)(O)O + [OH][Ga]([OH])(<-[OH2])[O][Ga]([OH])([OH])<-[OH2] >> O=S(=O)(O)[O][Ga]([OH])([OH])<-[OH2] + [OH][Ga]([OH])([OH])<-[OH2]", "free_energy_at_25_C_kJ_per_mol": {"ωB97M-V": -17.7, "PBE0-D3(BJ)": -14.7, "r²SCAN-D4": -10.9, "LC-ωPBE-D3(BJ)": -16.1, "CCSD(T)": -17.2, "ωB97M-V in C-PCM": 6.6}, "energy_without_thermal_terms_by_ωB97M-V_kJ_per_mol": -25.6}, "starts_in_the_search": 10409, "series": ["M(OH)₂(H₂O)–OM(OH)₂(H₂O), in which what changes is the element M", "Ga(OH)₂(H₂O) bound to a metal through O, in which what changes is the group that leaves", "Ga(OH)₂(H₂O)–OGa(OH)₂(H₂O) with each etchant"], "structures_ang": {"the separate cluster": ["O 1.829 2.489 -0.461", "Ga 1.471 0.730 -0.141", "O 2.714 -0.422 0.533", "O 0.746 0.030 -1.801", "O -0.100 0.501 0.913", "Ga -1.628 -0.670 0.683", "O -3.132 0.210 1.251", "O -1.444 -2.190 1.691", "O -1.469 -0.899 -1.173", "H 2.620 2.787 0.013", "H 3.601 -0.238 0.189", "H -0.212 -0.399 -1.641", "H 0.670 0.684 -2.516", "H -3.333 0.975 0.692", "H -0.655 -2.691 1.438", "H -0.054 0.915 1.790", "H -1.624 -1.813 -1.457"], "the reactants' complex": ["O -2.751 -1.833 -2.091", "Ga -1.506 -0.500 -2.020", "O -1.982 1.271 -2.380", "O -0.325 2.522 -0.878", "O -0.826 -0.189 -0.269", "Ga 0.619 1.041 0.111", "O -0.272 1.585 1.830", "O 1.780 -0.284 1.037", "O 2.086 2.425 0.460", "O -0.864 -2.200 1.484", "S -0.752 -1.663 2.883", "O -1.518 -0.375 2.941", "O -1.284 -2.625 3.850", "O 0.686 -1.363 3.157", "O 0.021 -0.847 -3.037", "O 1.391 -2.655 -0.116", "O 1.602 0.573 -1.586", "H 1.794 3.340 0.619", "H -1.987 1.485 -3.325", "H -1.023 2.139 -1.529", "H -0.797 3.131 -0.286", "H -0.789 0.835 2.298", "H 1.817 -1.128 0.499", "H 2.705 2.203 1.177", "H 1.070 -2.521 -1.022", "H 1.416 -0.606 1.924", "H -3.544 -1.611 -1.580", "H 0.234 -1.790 -3.108", "H 0.317 1.979 2.494", "H 0.575 -2.680 0.434", "H -0.877 -0.970 0.349", "H 1.911 1.339 -2.096", "H 1.073 -0.027 -2.228"], "saddle 1": ["O 2.251 0.310 -1.011", "Ga 1.274 0.934 0.667", "O 2.209 2.551 0.721", "O -0.309 1.647 -0.390", "O 0.508 -0.894 0.734", "Ga -0.159 -2.005 -0.652", "O 1.197 -1.870 -1.915", "O 2.828 0.111 1.797", "O -0.597 -3.710 -0.199", "O -2.661 0.437 0.172", "S -2.853 -0.357 1.451", "O -2.193 0.399 2.555", "O -4.284 -0.517 1.723", "O -2.179 -1.666 1.264", "O 0.233 1.327 2.393", "O -1.547 -1.051 -1.607", "O -0.346 0.878 -3.018", "H 2.324 0.994 -1.695", "H 1.650 3.273 0.402", "H -0.251 1.468 -1.361", "H -1.185 1.264 -0.107", "H 1.814 -2.617 -1.884", "H 2.591 -0.709 2.262", "H -1.317 -3.691 0.451", "H -1.151 -0.405 -2.256", "H 3.191 0.710 2.472", "H 1.908 -0.539 -1.458", "H -0.722 0.996 2.445", "H 0.214 2.278 2.585", "H -2.094 -0.484 -0.963", "H -0.002 -1.083 1.539", "H -0.831 1.398 -3.678", "H 0.489 0.622 -3.442"], "intermediate 1": ["O 0.404 1.951 -2.252", "Ga 0.965 2.048 -0.470", "O 1.865 3.421 0.346", "O -0.468 -3.055 -1.338", "O 0.502 0.458 0.481", "Ga 0.081 -1.243 -0.456", "O 1.681 -1.204 -1.472", "O -0.939 -0.256 -1.941", "O 0.846 -2.361 1.066", "O -2.711 0.700 -0.052", "S -2.531 -0.301 1.036", "O -1.761 0.315 2.145", "O -3.794 -0.869 1.479", "O -1.676 -1.435 0.469", "O 2.741 1.096 -1.001", "O -0.047 -1.468 3.369", "O -0.957 2.790 0.037", "H 0.560 -2.036 1.979", "H 1.254 4.043 0.765", "H -0.388 -3.050 -2.307", "H -1.389 -3.305 -1.148", "H 2.220 -1.998 -1.356", "H -1.753 0.096 -1.513", "H 1.817 -2.372 1.068", "H -0.692 -0.794 3.050", "H 1.156 1.842 -2.853", "H -0.430 0.578 -2.211", "H 2.464 0.131 -1.201", "H 3.379 1.053 -0.270", "H 0.616 -0.968 3.870", "H -0.104 0.600 1.236", "H -1.258 3.511 -0.540", "H -1.655 2.083 -0.015"], "saddle 2": ["O 0.221 -0.400 -3.317", "Ga 1.008 -1.677 -1.834", "O 1.748 -2.857 -3.031", "O 1.750 -2.724 -0.214", "O -0.619 -1.808 -0.988", "Ga 0.132 0.031 1.450", "O 1.948 0.476 1.018", "O -1.886 -0.437 1.676", "O -0.078 1.230 3.000", "O -2.049 2.852 -0.326", "S -1.571 1.564 -0.846", "O -2.584 0.498 -0.675", "O -0.335 1.168 -0.041", "O -1.145 1.667 -2.250", "O -1.730 3.111 2.407", "O 0.570 -1.728 1.896", "O 2.251 -0.243 -1.337", "H -0.273 0.388 -2.957", "H 1.529 -2.625 -3.945", "H 1.332 -2.382 0.648", "H 2.712 -2.688 -0.095", "H 2.566 -0.029 1.568", "H -2.366 -0.163 0.844", "H 0.758 1.643 3.277", "H -0.740 1.991 2.810", "H -2.334 0.006 2.416", "H 0.870 -0.051 -3.950", "H -2.598 2.999 2.826", "H -1.896 3.051 1.434", "H -0.220 -2.252 2.097", "H -1.322 -1.246 -1.344", "H 2.185 0.546 -1.899", "H 2.166 0.087 -0.318"], "the products' complex": ["O -2.259 0.668 -2.105", "Ga -0.984 -0.453 -2.907", "O -1.639 -1.049 -4.520", "O -0.986 1.261 2.625", "O -0.526 -1.811 -1.692", "Ga 0.130 0.899 0.951", "O 1.420 0.650 -0.514", "O -0.829 -0.841 0.688", "O -1.262 1.803 -0.108", "O 2.540 -1.272 3.821", "S 1.280 -1.035 3.134", "O 0.866 -2.195 2.302", "O 1.481 0.145 2.171", "O 0.185 -0.651 4.055", "O 0.943 2.765 1.248", "O 1.955 -1.973 -0.447", "O 0.570 0.582 -2.931", "H -3.094 0.221 -1.899", "H -1.040 -1.685 -4.938", "H -1.945 1.173 2.492", "H -0.722 0.596 3.321", "H 1.066 0.728 -1.472", "H -0.766 -1.222 -0.255", "H -1.698 1.314 -0.930", "H 1.119 -2.076 -0.960", "H -0.389 -1.520 1.260", "H -1.027 2.700 -0.393", "H 0.823 3.126 2.143", "H 1.896 2.819 1.058", "H 1.701 -2.188 0.472", "H -1.034 -2.624 -1.828", "H 1.776 -0.285 -0.462", "H 0.447 1.431 -3.380"], "saddle 3": ["O -0.071 -2.384 -0.114", "Ga -0.755 2.305 0.755", "O 0.649 2.954 -0.264", "O -2.385 2.277 -0.119", "O -0.417 0.342 0.875", "Ga 1.132 -0.681 -0.181", "O 2.358 -1.695 -1.477", "O 2.244 0.974 -0.340", "O 2.008 -1.207 1.395", "O 0.519 -1.781 -3.420", "S -0.498 -0.857 -2.876", "O -1.020 0.069 -3.867", "O -1.585 -1.632 -2.209", "O 0.182 -0.034 -1.775", "O -2.571 -0.360 0.013", "O 0.217 -0.543 3.231", "O -0.606 2.981 2.445", "H -0.514 -2.502 0.742", "H 0.370 3.197 -1.160", "H 2.671 -2.554 -1.147", "H -3.027 2.887 0.276", "H 1.840 -1.877 -2.308", "H 2.874 1.060 0.394", "H 2.192 -2.158 1.394", "H 1.015 -0.859 2.717", "H 1.677 1.832 -0.351", "H -0.784 -2.347 -0.801", "H -1.441 -0.107 0.508", "H -2.386 -0.785 -0.862", "H 0.544 0.153 3.823", "H -0.299 0.079 1.850", "H -2.820 0.588 -0.175", "H -1.313 2.664 3.027"], "intermediate 2": ["O 1.134 -0.836 3.277", "Ga 0.269 1.115 -1.950", "O -1.067 0.817 -3.176", "O 0.186 2.509 -0.708", "O -0.749 -0.064 -0.422", "Ga 0.097 -0.437 1.541", "O -1.413 0.196 2.473", "O 1.757 -1.006 0.584", "O 0.861 1.429 1.494", "O -1.225 -4.479 0.601", "S -0.473 -3.277 0.266", "O 0.973 -3.543 0.093", "O -1.020 -2.596 -0.939", "O -0.614 -2.289 1.431", "O -2.918 1.035 0.452", "O 1.330 2.322 -3.327", "O 1.712 -0.051 -1.773", "H 0.566 -1.047 4.038", "H -1.761 0.246 -2.817", "H 0.614 1.949 0.637", "H -2.489 0.836 1.334", "H -1.894 -0.544 2.872", "H 1.826 -0.591 -0.355", "H 0.538 1.958 2.241", "H 0.823 3.077 -3.671", "H 1.712 -1.983 0.419", "H 1.790 -1.553 3.221", "H -0.937 -1.000 -0.761", "H 0.729 3.268 -0.966", "H 1.652 1.846 -4.112", "H -1.649 0.373 -0.237", "H -2.900 2.000 0.363", "H 2.538 0.316 -2.121"], "saddle 4": ["O 1.613 -1.380 2.361", "Ga -0.023 -0.103 -2.229", "O -0.870 -1.429 -3.182", "O -0.907 1.305 -1.390", "O 0.054 -1.192 -0.421", "Ga 1.141 0.486 1.667", "O 1.916 1.377 3.081", "O 2.550 0.213 0.326", "O 0.511 1.986 0.533", "O -2.719 -0.604 3.262", "S -1.616 -1.038 2.421", "O -0.793 -2.093 3.050", "O -2.094 -1.497 1.087", "O -0.713 0.173 2.170", "O 0.001 1.031 -4.042", "O -3.354 0.356 -0.538", "O 1.841 -0.002 -2.058", "H 2.271 -1.350 3.075", "H -1.021 -2.207 -2.627", "H 2.031 2.318 2.888", "H -1.801 1.031 -1.076", "H -3.875 0.969 0.002", "H 2.269 0.155 -0.690", "H -0.129 1.713 -0.275", "H -3.003 -0.310 0.097", "H 3.087 -0.576 0.506", "H 0.788 -1.808 2.737", "H 0.545 -2.028 -0.471", "H 0.569 0.677 -4.747", "H 0.021 2.638 1.059", "H -0.816 -1.399 0.021", "H 0.271 1.958 -3.928", "H 2.253 0.628 -2.667"]}, "run_times": ["search by a learned potential (OrbMol-v2) plus a model of solvation (33 atoms): 914 s on 32 vCPUs (AMD EPYC).", "convergence of saddles, with the descents to their ends, by B3LYP-D4 in C-PCM water, in PySCF, 6 runs (33 atoms): 1,009 to 4,056 s each on 16 vCPUs (AMD EPYC, Intel Xeon).", "relaxation of the lowest candidates by B3LYP-D4 in C-PCM water, in PySCF, 8 runs (33 atoms): 523 to 1,078 s each on 16 vCPUs (AMD EPYC, Intel Xeon).", "search by a learned potential (OrbMol-v2) plus a model of solvation, 11 runs (14 to 33 atoms): 89 to 1,718 s each on 16 vCPUs (AMD EPYC, Intel Xeon).", "vibrations by B3LYP-D4 in C-PCM water, in PySCF, 18 runs (33 atoms): 656 to 1,243 s each on 32 vCPUs (AMD EPYC, Intel Xeon).", "def2-TZVPD single points in PySCF, in four functionals in SMD water, and in ωB97M-V also in C-PCM and a vacuum, 13 runs (33 atoms): 743 to 1,106 s each on 16 vCPUs (AMD EPYC, Intel Xeon).", "relaxation of the lowest candidates by B3LYP-D4 in C-PCM water, in PySCF, 4 runs (14 to 17 atoms): 170 to 328 s each on 8 vCPUs (AMD EPYC, Intel Xeon).", "vibrations by B3LYP-D4 in C-PCM water, in PySCF, 6 runs (14 to 17 atoms): 167 to 353 s each on 16 vCPUs (AMD EPYC, Intel Xeon).", "def2-TZVPD single points in PySCF, in four functionals in SMD water, and in ωB97M-V also in C-PCM and a vacuum, 8 runs (7 to 17 atoms): 83 to 477 s each on 4 vCPUs (AMD EPYC).", "relaxation of the lowest candidates by B3LYP-D4 in C-PCM water, in PySCF, 4 runs (7 to 16 atoms): 51 to 240 s each on 4 vCPUs (AMD EPYC).", "search by a learned potential (OrbMol-v2) plus a model of solvation, 2 runs (7 to 10 atoms): 141 to 220 s each on 4 vCPUs (AMD EPYC).", "vibrations by B3LYP-D4 in C-PCM water, in PySCF, 2 runs (7 to 10 atoms): 86 to 166 s each on 4 vCPUs (AMD EPYC)."]}